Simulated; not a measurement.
{"formula": "Rb3Ca2PaSe6", "space_group": "C2/m", "property": "Bader charges", "method": {"name": "r²SCAN+rVV10, with Bader's analysis of the density", "program": "our DFT code", "known_error": "In our tests on over 100 crystals, our DFT code's and VASP's mean charges of an element differed by 0.01 e in the median, and by about 0.3 e at most, in perchlorates, where our DFT code's match a calculation with all the electrons."}, "notes": ["A Bader charge is not an oxidation state: in a salt it's usually smaller, and in an alloy it also counts how the atoms share the space.", "Our own script averages the atoms' charges, and gives any maximum of the density on a bond between two like atoms of a non-metal or metalloid to those atoms.", "The values leave out spin–orbit coupling.", "The remaining notes are on the crystal's structure and ground state.", "Few compounds of Pa have been made, so a missing competing phase is likelier than usual.", "The gap in r²SCAN+rVV10 is typically 20 to 30% too narrow, by our tests.", "With spin–orbit coupling a gap in r²SCAN+rVV10 is usually too narrow, so it needn't be nearer the real one than the gap without."], "structure": {"cell": {"a": 7.386, "b": 12.78, "c": 8.236, "beta": 107.31}, "sites": [["Rb", "2a", 0, 0, 0], ["Rb", "4g", 0, 0.3268, 0], ["Ca", "4h", 0, 0.166, 0.5], ["Pa", "2d", 0, 0.5, 0.5], ["Se", "4i", 0.2529, 0, 0.7002], ["Se", "8j", 0.2233, 0.3425, 0.6975]], "relaxed_in": "r²SCAN+rVV10", "starting_structure": "a calculated one from the Alexandria database"}, "values": {"mean_charges_e": {"Rb": 0.79, "Ca": 1.5, "Pa": 2.21, "Se": -1.26}, "mean_basin_volumes_Å3": {"Rb": 28.5, "Ca": 14.2, "Pa": 20.1, "Se": 39.5}}, "ground_state": {"method": "r²SCAN+rVV10", "program": "our DFT code", "energy_above_hull_meV_per_atom": 0, "magnetic_order": "none"}, "run_times": {"this_property": ["Our DFT code, r²SCAN+rVV10 single point with Bader charges (12 atoms, 5×5×5 k-mesh): 17 s on 16 vCPUs (AMD EPYC)."]}}